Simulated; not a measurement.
{"formula": "NpMn2", "space_group": "Fd-3m", "property": "plasma frequency and Fermi velocity", "method": {"name": "r²SCAN", "program": "The DFT code and BoltzTraP2 26.3.1", "known_error": "In our tests on 28 metals, its plasma frequencies missed the measured ones by 13% in the median and were mostly too high, most of all in the magnets Fe and FeSn, at 1.7 and 2.6 times the measured."}, "notes": ["BoltzTraP2 interpolated the bands from 172 irreducible k-points. The sums over the Fermi surface are at 300 K, without spin–orbit coupling. The plasma frequency is Drude's, unscreened. All electrons are taken to have one mean free path λ, which isn't calculated. Correlations that make electrons heavier are left out.", "In reality an actinide's 5f bands are much changed by spin–orbit coupling and by correlation, which are left out, so these figures are only a rough guide wherever those bands reach the Fermi level.", "These are the figures of the magnetic order that is given, and can change much with that order.", "The remaining notes are on the crystal's structure and ground state.", "A partly filled 5f shell has several states in r²SCAN, and a calculation can end in one that is up to 0.1 eV per atom above the lowest, with another gap and another ranking of the magnetic orders. In our tests, r²SCAN's volumes for metals with moments on uranium, plutonium or americium ran from 6% too small to 15% too large.", "The ground state's moments on neptunium are the spins alone, without the orbital moments that spin–orbit coupling brings. The real moments on neptunium, and their order, may be quite different, and in many such metals they vanish.", "DFT can miss strong correlation in the 5f bands of neptunium, so the real states at the Fermi level may be quite different.", "r²SCAN can give a metal moments that are too large, or that the real one lacks, and can choose the wrong order.", "r²SCAN's large moments on Mn made several metals' volumes over 5% too large in our tests."], "caution": "The crystal's structure or ground state is in some doubt; see the notes after the results.", "structure": {"origin_choice": 2, "cell": {"a": 7.452}, "sites": [["Np", "8a", 0.125, 0.125, 0.125], ["Mn", "16d", 0.5, 0.5, 0.5]], "relaxed_in": "r²SCAN", "starting_structure": "a calculated one from the Materials Project"}, "values": {"plasma_frequency_eV": 2.87, "rms_fermi_velocity_1e5_m_per_s": 2.4, "resistivity_times_mean_free_path_1e-16_ohm_m2": 17.8, "spin_polarisation_of_current_percent": 41}, "ground_state": {"method": "r²SCAN", "program": "dft", "energy_above_hull_meV_per_atom": 41, "magnetic_order": "ferrimagnetic", "kind_of_order_is_decided_in_this_method": false}, "notes_on_the_results": {"notes": ["The mean plasma frequency is 2.41 eV for the majority spin and 1.56 eV for the minority spin, which add in squares. In these sums the two spins have 0.15 and 0.79 states per eV and atom, with root-mean-square velocities of 4.99 and 1.42 × 10⁵ m/s. With one relaxation time, the current's spin polarisation is 41%, in favour of the majority spin.", "The remaining notes are on the crystal's structure and ground state.", "The magnetic order is undecided, since the lowest states are too close to rank with confidence."]}, "run_times": {"this_property": ["r²SCAN single point with band energies, 2 runs (6 atoms, 1,024 k-points, spin-polarised): 29 s (bands at 35 k-points) and 32 s (bands at 73 k-points) on 4 vCPUs (AMD EPYC).", "r²SCAN single point with band energies, 3 runs (6 atoms, 1,024 k-points, spin-polarised): from 19 s (bands at 172 k-points) to 25 s (bands at 320 k-points) on 16 vCPUs (AMD EPYC), summing to 67 s.", "BoltzTraP2, band interpolation and Boltzmann transport, 3 runs (6 atoms, 22 bands): from 9 s (35 irreducible k-points) to 12 s (172 irreducible k-points) on 4 vCPUs (AMD EPYC), summing to 30 s.", "Together these used 24 vCPU-minutes."]}}